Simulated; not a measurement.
{"formula": "Cs2WOF5", "space_group": "I4mm", "property": "magnetic ground state among collinear orders", "method": {"name": "r²SCAN+U (U = 3 eV on W)", "program": "dft", "known_error": "On oxides and halides with a U in our tests, it told rightly whether a magnet has a net moment or is an antiferromagnet in 158 of 184, missed measured ordered moments by 0.3 μB on average, and gave an order to 10 of 11 that really have none. Its competing phases and elements may have used any of our builds. Put on one zero, their energies agreed within 0.13 meV per atom in nine of ten, but about one magnetic run in fifty ended in another state."}, "notes": ["The moments are spins alone, and a site's is that within a sphere whose radius is about 0.4 of its atom's shortest bond. That holds only a third to three quarters of a 4d or 5d ion's spin.", "A label such as F2 counts that element's sites, in the structure's order.", "The values with spin–orbit coupling rest on a further run, with no atom moved and the spins started along c. All the others leave it out.", "The gap in r²SCAN+U may be too narrow, but a U on Mo or W can also open a gap in a crystal that is really a metal.", "The magnetic orders were compared without spin–orbit coupling, which is strong on W, and can change which is lowest.", "A U can give moments to a compound with one d electron that really has none, as it does the metal SrVO₃, and VO₂, whose ions really pair."], "caution": "Some of these results are doubtful; see the notes after them.", "structure": {"cell": {"a": 6.471, "c": 9.209}, "sites": [["Cs", "4b", 0, 0.5, 0], ["W", "2a", 0, 0, 0.2387], ["O", "2a", 0, 0, 0.0508], ["F", "2a", 0, 0, 0.4577], ["F", "8c", 0.2142, 0.2142, 0.2626]], "relaxed_in": "r²SCAN+U (U = 3 eV on W)", "starting_structure": "a guess, made by putting other elements into another crystal's structure, and relaxing or resizing it with learned potentials"}, "values": {"magnetic_order": "ferromagnetic", "kind_of_order_is_decided_in_this_method": false, "net_moment_μB_per_formula_unit": 1.0, "magnetisation_T": 0.06, "site_moments_μB": {"W": 0.36, "O": -0.06, "F2": 0.03}, "with_spin_orbit": {"sizes_of_spin_moments_μB": {"W": 0.36}, "net_spin_moment_μB_per_formula_unit": 0.98}, "without_it_on_the_same_k_points": {"sizes_of_spin_moments_μB": {"W": 0.36}, "net_spin_moment_μB_per_formula_unit": 1.0}, "list_of_orders": [{"order": "spins opposed in all of the W–W pairs at 6.47 Å and half at 6.49 Å", "energy_meV_per_magnetic_atom": -0.1}, {"order": "spins opposed in half of the W–W pairs at 6.47 Å and half at 6.49 Å", "energy_meV_per_magnetic_atom": 0.0}, {"order": "parallel spins", "energy_meV_per_magnetic_atom": 0}, {"order": "spins opposed in none of the W–W pairs at 6.47 Å and all at 6.49 Å", "energy_meV_per_magnetic_atom": 0.0}]}, "ground_state": {"method": "r²SCAN+U", "program": "dft", "energy_above_hull_meV_per_atom": 0}, "notes_on_the_results": {"notes": ["By their coarse meshes of k-points, the list's energies can be several meV off.", "The lowest orders that were compared lie within 1 meV per magnetic atom of each other, so in this method the crystal would order only below about 10 K, if at all, unless other pairs of spins couple more strongly.", "The magnetic order is undecided, since the lowest states are too close to rank with confidence. One of them has opposed spins and no net moment, and the values are for another.", "No state is clearly lower than this one, of those found from five collinear starts. The list's distances and energies, per W, are from rougher runs with fewer k-points, on the structure relaxed from parallel spins. With the full k-points, and relaxed only where that promised a gain, the best other state lies 0.1 meV per W lower. That is so slight that parallel spins are shown by convention. The gap depends on the order: in r²SCAN+U and on the same k-points, another state, with opposed spins and no net moment, has a gap that is 0.08 eV wider. The list leaves out the state without moments, which lies at +967.", "The electrons with a U may settle in several states, and this is the lowest that a search found in this cell."]}}